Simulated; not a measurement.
{"formula": "Zr2Ir3Ge", "space_group": "R-3m", "property": "Mössbauer parameters", "of": {"nucleus": "193Ir"}, "method": {"name": "r²SCAN", "program": "dft", "known_error": "These runs use's own PAW data, which differ from the ground state's."}, "notes": ["Spin–orbit coupling is left out, which can move the gradients at and beside Ir. In our tests it moved some heavy elements' by next to nothing, and Bi's in Bi₂Se₃ by over half."], "values": {"sites": {"Ir": {"isomer_shift_mm_per_s": 0.4, "quadrupole_splitting_mm_per_s": -2.5, "Vzz_1e21_V_per_m2": -15.1, "asymmetry": 0.67, "Vzz_axis": "at 63° to its shortest bond (to Ge)"}}}, "structure": {"cell": {"a": 5.372, "c": 11.939}, "sites": [["Zr", "6c", 0, 0, 0.3739], ["Ir", "9d", 0.5, 0, 0.5], ["Ge", "3a", 0, 0, 0]], "relaxed_in": "r²SCAN", "starting_structure": "a calculated one from the Alexandria database"}, "ground_state": {"method": "r²SCAN", "program": "dft", "energy_above_hull_meV_per_atom": 92, "magnetic_order": "none"}, "notes_on_the_results": {"notes": ["The parameters are for atoms at rest. Velocities are for the γ ray of 73 keV. The splitting has the sign of eQVzz, for the ground level's tabulated quadrupole moment Q of +751 mb (Stone, IAEA, INDC(NDS)-0833, 2021).", "By Löwdin's projections in the DFT code, Ir's d orbitals hold 8.00 electrons, and dxy + dx²−y² − (dxz + dyz)/2 − dz² is +0.13, with z along the axis of Vzz. These counts move charge from anions to cations, so they compare only between sites with like neighbours, and to about 0.03 electron. A positive imbalance makes Vzz more positive, but uneven p orbitals, which aren't counted, often outweigh it.", "The isomer shift is against Ir metal, from the density at the nucleus by a straight line that is fitted to the measured shifts of 7 sites. So few sites make the known error itself unsure, and five of them are complex ions, which we calculated in salts of our own choice."]}, "run_times": {"this_property": ["r²SCAN single point with electric field gradients (6 atoms, 16×16×16 k-mesh): 93 s on 4 vCPUs (Intel Xeon).", "r²SCAN single point with electric field gradients on a coarser k-mesh as a check (6 atoms, 13×13×13 k-mesh): 41 s on 4 vCPUs (Intel Xeon).", "r²SCAN single point (6 atoms, 10×10×10 k-mesh): 28 s on 4 vCPUs (Intel Xeon).", "Together these used 11 vCPU-minutes."]}}